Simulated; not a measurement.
{"material": "Al₀.₈₇₅Ga₀.₁₂₅N/AlN on AlN(10−10)", "family": "junctions of wurtzite nitrides and oxides", "design": {"substrate": "AlN", "face": "10-10", "first": "Al0.875Ga0.125N", "second": "AlN"}, "junction": "Al₀.₈₇₅Ga₀.₁₂₅N/AlN on AlN(10−10)", "substrate": "AlN", "face": "10-10", "method": "VASP. Each layer is strained to the substrate's lattice and relaxed in r²SCAN+rVV10. Its band edges are HSE06's, plus the shift that spin–orbit coupling gives the valence edge in r²SCAN. A superlattice of the two, relaxed in r²SCAN, lines them up. An alloy's conduction edge is the centre of its lowest unfolded valley.", "check_against_measurements": {"summary": "Against ten measured wurtzite junctions, all with GaN or ZnO as one side, changes in the barrier for holes were worse than predicting none. That comes from ScAlN on GaN, which missed a second-hand value (Jin et al., 2020, as quoted by Lonergan et al., 2026) by 0.79 eV. Our DFT code gives the same barrier within 0.01, and the cause is unchecked. Scandium was left out of these rules after that was seen. The other nine missed by 0.07 on average, where their measured barriers average only 0.11 and none is over 0.25, so they miss the bar too. Of four barriers for electrons, two came out at about half the measured value, and one at over twice it. Larger barriers are unchecked, and the gaps weren't scored.", "properties": {"barrier for electrons": {"bar": "missed, with only four measured junctions against the six needed, which were 0.18 eV off on barriers that average 0.33", "least_change_taken_as_resolved": "0.35 eV"}, "barrier for holes": {"bar": "missed, with an error in a change of 0.25 eV, or 0.09 without one junction with scandium, where predicting no change has 0.17 and the bar is half of that", "least_change_taken_as_resolved": "0.35 eV"}}, "failed": {"barrier for holes, counting one junction with scandium, which was then left out of the family": "an error in a change of 0.25 eV, against a bar of 0.09 and 0.17 for predicting no change"}}, "limits": "The atoms are at rest and the interfaces abrupt. Each layer is taken as coherent and uniform, whether or not it could be grown so. This method's gaps are mostly too small, by up to about 0.3 eV in cubic III–V compounds, 0.5 in cubic II–VI ones and 0.9 in ZnO, so it can close a narrow gap that is really open. An alloy's small cell can split its top valence bands without any strain, which lifts its valence edge. The small cell also mixes the valleys, so the conduction edge can lie 0.3 eV above the cell's lowest level, and is then uncertain by about 0.1.", "definition": "A barrier is the step in energy that a carrier meets in passing from the first layer into the second, as the mean of the superlattice's two interfaces. For electrons it is the second layer's conduction edge less the first's, and for holes the first layer's valence edge less the second's.", "barriers_eV": {"HSE06": {"electrons": 0.234, "holes": 0.104}, "HSE06 with spin–orbit coupling": {"electrons": 0.234, "holes": 0.104}}, "alignment_as_calculated": "of type I, with both carriers in the first layer, though its smaller barrier is near enough to zero for the method's error to change the type", "first_layer": {"material": "Al0.875Ga0.125N", "cell": "one special quasirandom structure of 32 atoms", "unstrained_a_by_Vegards_law_A": 3.112, "mean_strain_in_plane_percent": -0.42, "strain_along_growth_axis_percent": 0.24, "mean_tensile_stress_in_plane_GPa": -2.0, "mean_bond_lengths_A": {"Al–N": 1.885, "Ga–N": 1.936}, "band_gap_eV": {"HSE06": 5.298, "HSE06 with spin–orbit coupling": 5.297}, "HSE06_valleys_above_conduction_edge_eV": {"Γ": [0.0], "U": [0.87, 0.89, 0.87], "K": [1.05], "M": [1.66, 1.73, 1.66]}, "r2SCAN_splitting_of_top_two_valence_bands_by_strain_and_the_cells_low_symmetry_eV": 0.168, "structure_before_relaxing": {"cell_A": [[9.94, 0.0, 0.0], [0.0, 6.204, 0.0], [0.0, -3.102, 5.404]], "symbols": ["Al", "N", "Al", "N", "Al", "N", "Al", "N", "Al", "N", "Al", "N", "Al", "N", "Al", "N", "Al", "N", "Al", "N", "Al", "N", "Al", "N", "Al", "N", "Ga", "N", "Ga", "N", "Al", "N"], "positions_A": [[1.242, -0.0, 1.801], [3.106, -0.0, 1.801], [3.728, 1.551, 0.901], [0.621, 1.551, 0.901], [1.242, -1.551, 4.503], [3.106, -1.551, 4.503], [3.728, -0.0, 3.603], [0.621, -0.0, 3.603], [1.242, 3.102, 1.801], [3.106, 3.102, 1.801], [3.728, 4.653, 0.901], [0.621, 4.653, 0.901], [1.242, 1.551, 4.503], [3.106, 1.551, 4.503], [3.728, 3.102, 3.603], [0.621, 3.102, 3.603], [6.212, -0.0, 1.801], [8.076, -0.0, 1.801], [8.698, 1.551, 0.901], [5.591, 1.551, 0.901], [6.212, -1.551, 4.503], [8.076, -1.551, 4.503], [8.698, -0.0, 3.603], [5.591, -0.0, 3.603], [6.212, 3.102, 1.801], [8.076, 3.102, 1.801], [8.698, 4.653, 0.901], [5.591, 4.653, 0.901], [6.212, 1.551, 4.503], [8.076, 1.551, 4.503], [8.698, 3.102, 3.603], [5.591, 3.102, 3.603]]}, "structure_after_relaxing": {"cell_A": [[9.94, 0.0, 0.0], [0.0, 6.204, 0.0], [0.0, -3.102, 5.403]], "symbols": ["Al", "N", "Al", "N", "Al", "N", "Al", "N", "Al", "N", "Al", "N", "Al", "N", "Al", "N", "Al", "N", "Al", "N", "Al", "N", "Al", "N", "Al", "N", "Ga", "N", "Ga", "N", "Al", "N"], "positions_A": [[1.237, 0.008, 1.804], [3.124, 0.006, 1.804], [3.71, 1.551, 0.897], [0.635, 1.551, 0.898], [1.225, -1.551, 4.505], [3.114, -1.551, 4.509], [3.699, -0.004, 3.601], [0.645, -0.002, 3.597], [1.237, 3.094, 1.804], [3.124, 3.096, 1.804], [3.695, 4.653, 0.902], [0.706, 4.653, 0.9], [1.234, 1.551, 4.496], [3.128, 1.551, 4.502], [3.699, 3.106, 3.601], [0.645, 3.104, 3.597], [6.183, 0.003, 1.803], [8.074, 0.034, 1.825], [8.679, 1.551, 0.9], [5.605, 1.551, 0.894], [6.194, -1.551, 4.504], [8.096, -1.551, 4.505], [8.691, -0.007, 3.598], [5.583, -0.037, 3.581], [6.183, 3.099, 1.803], [8.074, 3.068, 1.825], [8.699, 4.653, 0.908], [5.587, 4.653, 0.937], [6.188, 1.551, 4.502], [8.133, 1.551, 4.468], [8.691, 3.109, 3.598], [5.583, 3.139, 3.581]]}}, "second_layer": {"material": "AlN", "cell": "four atoms", "unstrained_a_by_Vegards_law_A": 3.102, "mean_strain_in_plane_percent": 0.0, "strain_along_growth_axis_percent": 0.01, "mean_tensile_stress_in_plane_GPa": 0.0, "mean_bond_lengths_A": {"Al–N": 1.888}, "band_gap_eV": {"HSE06": 5.636, "HSE06 with spin–orbit coupling": 5.635}, "HSE06_valleys_above_conduction_edge_eV": {"Γ": [0.0], "U": [0.67, 0.67, 0.67], "K": [0.71], "M": [1.55, 1.55, 1.55]}, "r2SCAN_splitting_of_top_two_valence_bands_eV": 0.223, "structure_before_relaxing": {"cell_A": [[4.97, 0.0, 0.0], [0.0, 3.102, 0.0], [0.0, -1.551, 2.686]], "symbols": ["Al", "N", "Al", "N"], "positions_A": [[1.242, -0.0, 1.791], [3.106, -0.0, 1.791], [3.728, 1.551, 0.895], [0.621, 1.551, 0.895]]}, "structure_after_relaxing": {"cell_A": [[4.97, 0.0, 0.0], [0.0, 3.102, 0.0], [0.0, -1.551, 2.687]], "symbols": ["Al", "N", "Al", "N"], "positions_A": [[1.226, 0.0, 1.791], [3.123, -0.0, 1.791], [3.711, 1.551, 0.895], [0.638, 1.551, 0.896]]}}, "superlattice_before_relaxing": {"cell_A": [[9.94, 0.0, 0.0], [0.0, 6.204, 0.0], [0.0, 0.0, 21.553]], "symbols": ["Al", "N", "Al", "N", "Al", "N", "Al", "N", "Al", "N", "Al", "N", "Al", "N", "Al", "N", "Al", "N", "Al", "N", "Al", "N", "Al", "N", "Al", "N", "Ga", "N", "Ga", "N", "Al", "N", "Al", "N", "Al", "N", "Al", "N", "Al", "N", "Al", "N", "Al", "N", "Al", "N", "Al", "N", "Al", "N", "Al", "N", "Al", "N", "Al", "N", "Al", "N", "Ga", "N", "Ga", "N", "Al", "N", "Al", "N", "Al", "N", "Al", "N", "Al", "N", "Al", "N", "Al", "N", "Al", "N", "Al", "N", "Al", "N", "Al", "N", "Al", "N", "Al", "N", "Al", "N", "Al", "N", "Al", "N", "Al", "N", "Al", "N", "Al", "N", "Al", "N", "Al", "N", "Al", "N", "Al", "N", "Al", "N", "Al", "N", "Al", "N", "Al", "N", "Al", "N", "Al", "N", "Al", "N", "Al", "N", "Al", "N", "Al", "N"], "positions_A": [[1.237, 0.008, 1.804], [3.124, 0.006, 1.804], [3.71, 1.551, 0.897], [0.635, 1.551, 0.898], [1.225, 4.653, 4.505], [3.114, 4.653, 4.509], [3.699, 6.2, 3.601], [0.645, 6.202, 3.597], [1.237, 3.094, 1.804], [3.124, 3.096, 1.804], [3.695, 4.653, 0.902], [0.706, 4.653, 0.9], [1.234, 1.551, 4.496], [3.128, 1.551, 4.502], [3.699, 3.106, 3.601], [0.645, 3.104, 3.597], [6.183, 0.003, 1.803], [8.074, 0.034, 1.825], [8.679, 1.551, 0.9], [5.605, 1.551, 0.894], [6.194, 4.653, 4.504], [8.096, 4.653, 4.505], [8.691, 6.197, 3.598], [5.583, 6.167, 3.581], [6.183, 3.099, 1.803], [8.074, 3.068, 1.825], [8.699, 4.653, 0.908], [5.587, 4.653, 0.937], [6.188, 1.551, 4.502], [8.133, 1.551, 4.468], [8.691, 3.109, 3.598], [5.583, 3.139, 3.581], [1.237, 3.11, 7.207], [3.124, 3.108, 7.207], [3.71, 4.653, 6.301], [0.635, 4.653, 6.301], [1.225, 1.551, 9.909], [3.114, 1.551, 9.912], [3.699, 3.098, 9.004], [0.645, 3.1, 9.0], [1.237, 6.196, 7.207], [3.124, 6.198, 7.207], [3.695, 1.551, 6.305], [0.706, 1.551, 6.303], [1.234, 4.653, 9.899], [3.128, 4.653, 9.905], [3.699, 0.004, 9.004], [0.645, 0.002, 9.0], [6.183, 3.105, 7.206], [8.074, 3.136, 7.228], [8.679, 4.653, 6.303], [5.605, 4.653, 6.297], [6.194, 1.551, 9.907], [8.096, 1.551, 9.908], [8.691, 3.095, 9.001], [5.583, 3.065, 8.984], [6.183, 6.201, 7.206], [8.074, 6.17, 7.228], [8.699, 1.551, 6.311], [5.587, 1.551, 6.34], [6.188, 4.653, 9.905], [8.133, 4.653, 9.871], [8.691, 0.007, 9.001], [5.583, 0.037, 8.984], [1.226, -0.0, 12.598], [3.123, -0.0, 12.597], [3.711, 1.551, 11.702], [0.638, 1.551, 11.702], [1.226, 4.653, 15.284], [3.123, 4.653, 15.284], [3.711, -0.0, 14.388], [0.638, -0.0, 14.389], [1.226, 3.102, 17.971], [3.123, 3.102, 17.971], [3.711, 4.653, 17.075], [0.638, 4.653, 17.075], [1.226, 1.551, 20.658], [3.123, 1.551, 20.657], [3.711, 3.102, 19.762], [0.638, 3.102, 19.762], [1.226, 3.102, 12.598], [3.123, 3.102, 12.597], [3.711, 4.653, 11.702], [0.638, 4.653, 11.702], [1.226, 1.551, 15.284], [3.123, 1.551, 15.284], [3.711, 3.102, 14.388], [0.638, 3.102, 14.389], [1.226, -0.0, 17.971], [3.123, -0.0, 17.971], [3.711, 1.551, 17.075], [0.638, 1.551, 17.075], [1.226, 4.653, 20.658], [3.123, 4.653, 20.657], [3.711, -0.0, 19.762], [0.638, -0.0, 19.762], [6.196, -0.0, 12.598], [8.093, -0.0, 12.597], [8.681, 1.551, 11.702], [5.608, 1.551, 11.702], [6.196, 4.653, 15.284], [8.093, 4.653, 15.284], [8.681, -0.0, 14.388], [5.608, -0.0, 14.389], [6.196, 3.102, 17.971], [8.093, 3.102, 17.971], [8.681, 4.653, 17.075], [5.608, 4.653, 17.075], [6.196, 1.551, 20.658], [8.093, 1.551, 20.657], [8.681, 3.102, 19.762], [5.608, 3.102, 19.762], [6.196, 3.102, 12.598], [8.093, 3.102, 12.597], [8.681, 4.653, 11.702], [5.608, 4.653, 11.702], [6.196, 1.551, 15.284], [8.093, 1.551, 15.284], [8.681, 3.102, 14.388], [5.608, 3.102, 14.389], [6.196, -0.0, 17.971], [8.093, -0.0, 17.971], [8.681, 1.551, 17.075], [5.608, 1.551, 17.075], [6.196, 4.653, 20.658], [8.093, 4.653, 20.657], [8.681, -0.0, 19.762], [5.608, -0.0, 19.762]]}, "superlattice_after_relaxing": {"cell_A": [[9.94, 0.0, 0.0], [0.0, 6.204, 0.0], [0.0, 0.0, 21.553]], "symbols": ["Al", "N", "Al", "N", "Al", "N", "Al", "N", "Al", "N", "Al", "N", "Al", "N", "Al", "N", "Al", "N", "Al", "N", "Al", "N", "Al", "N", "Al", "N", "Ga", "N", "Ga", "N", "Al", "N", "Al", "N", "Al", "N", "Al", "N", "Al", "N", "Al", "N", "Al", "N", "Al", "N", "Al", "N", "Al", "N", "Al", "N", "Al", "N", "Al", "N", "Al", "N", "Ga", "N", "Ga", "N", "Al", "N", "Al", "N", "Al", "N", "Al", "N", "Al", "N", "Al", "N", "Al", "N", "Al", "N", "Al", "N", "Al", "N", "Al", "N", "Al", "N", "Al", "N", "Al", "N", "Al", "N", "Al", "N", "Al", "N", "Al", "N", "Al", "N", "Al", "N", "Al", "N", "Al", "N", "Al", "N", "Al", "N", "Al", "N", "Al", "N", "Al", "N", "Al", "N", "Al", "N", "Al", "N", "Al", "N", "Al", "N", "Al", "N"], "positions_A": [[1.238, 0.005, 1.806], [3.127, 0.002, 1.804], [3.711, 1.551, 0.904], [0.637, 1.551, 0.907], [1.226, 4.653, 4.507], [3.115, 4.653, 4.509], [3.701, 6.198, 3.601], [0.647, 6.201, 3.599], [1.238, 3.097, 1.806], [3.127, 3.1, 1.804], [3.709, 4.653, 0.902], [0.696, 4.653, 0.902], [1.237, 1.551, 4.496], [3.131, 1.551, 4.501], [3.701, 3.107, 3.601], [0.647, 3.105, 3.599], [6.184, -0.002, 1.796], [8.074, 0.033, 1.826], [8.681, 1.551, 0.905], [5.603, 1.551, 0.899], [6.197, 4.653, 4.503], [8.097, 4.653, 4.507], [8.693, 6.196, 3.599], [5.586, 6.164, 3.576], [6.184, 3.104, 1.796], [8.074, 3.069, 1.826], [8.685, 4.653, 0.897], [5.607, 4.653, 0.89], [6.191, 1.551, 4.497], [8.136, 1.551, 4.47], [8.693, 3.11, 3.599], [5.586, 3.142, 3.576], [1.24, 3.111, 7.206], [3.127, 3.108, 7.205], [3.712, 4.653, 6.299], [0.636, 4.653, 6.301], [1.226, 1.551, 9.901], [3.117, 1.551, 9.905], [3.7, 3.101, 9.002], [0.646, 3.1, 8.997], [1.24, 6.196, 7.206], [3.127, 6.198, 7.205], [3.699, 1.551, 6.305], [0.708, 1.551, 6.303], [1.224, 4.653, 9.903], [3.121, 4.653, 9.905], [3.7, 0.001, 9.002], [0.646, 0.002, 8.997], [6.186, 3.106, 7.206], [8.076, 3.139, 7.233], [8.681, 4.653, 6.304], [5.607, 4.653, 6.296], [6.196, 1.551, 9.903], [8.094, 1.551, 9.902], [8.693, 3.101, 9.008], [5.587, 3.069, 8.986], [6.186, 6.2, 7.206], [8.076, 6.167, 7.233], [8.701, 1.551, 6.317], [5.591, 1.551, 6.339], [6.203, 4.653, 9.911], [8.154, 4.653, 9.916], [8.693, 0.001, 9.008], [5.587, 0.033, 8.986], [1.225, 0.003, 12.595], [3.119, 0.004, 12.597], [3.709, 1.551, 11.695], [0.635, 1.551, 11.694], [1.224, 4.653, 15.283], [3.121, 4.653, 15.284], [3.708, 0.001, 14.387], [0.636, 0.001, 14.387], [1.224, 3.102, 17.972], [3.12, 3.102, 17.972], [3.708, 4.653, 17.076], [0.636, 4.653, 17.076], [1.224, 1.551, 20.666], [3.12, 1.551, 20.664], [3.71, 3.099, 19.763], [0.637, 3.102, 19.765], [1.225, 3.099, 12.595], [3.119, 3.098, 12.597], [3.698, 4.653, 11.702], [0.646, 4.653, 11.701], [1.224, 1.551, 15.284], [3.12, 1.551, 15.285], [3.708, 3.101, 14.387], [0.636, 3.101, 14.387], [1.224, 0.0, 17.972], [3.12, 0.0, 17.972], [3.708, 1.551, 17.076], [0.636, 1.551, 17.075], [1.237, 4.653, 20.655], [3.13, 4.653, 20.658], [3.71, 0.003, 19.763], [0.637, 0.0, 19.765], [6.194, 0.005, 12.605], [8.092, 0.0, 12.596], [8.679, 1.551, 11.696], [5.609, 1.551, 11.697], [6.193, 4.653, 15.285], [8.091, 4.653, 15.282], [8.679, 0.001, 14.387], [5.605, 0.003, 14.394], [6.194, 3.101, 17.971], [8.091, 3.099, 17.965], [8.679, 4.653, 17.074], [5.606, 4.653, 17.077], [6.194, 1.551, 20.662], [8.094, 1.551, 20.663], [8.68, 3.097, 19.755], [5.604, 3.098, 19.76], [6.194, 3.097, 12.605], [8.092, 3.102, 12.596], [8.693, 4.653, 11.711], [5.588, 4.653, 11.749], [6.194, 1.551, 15.289], [8.091, 1.551, 15.282], [8.679, 3.101, 14.387], [5.605, 3.099, 14.394], [6.194, 0.001, 17.971], [8.091, 0.003, 17.965], [8.68, 1.551, 17.07], [5.604, 1.551, 17.077], [6.183, 4.653, 20.651], [8.074, 4.653, 20.61], [8.68, 0.005, 19.755], [5.604, 0.004, 19.76]]}, "run_times": ["r²SCAN+rVV10 relaxation of a strained layer in VASP, 2 runs (4 to 32 atoms): 80 to 843 s each on 16 vCPUs (AMD EPYC, Intel Xeon).", "r²SCAN and HSE06 levels of a strained layer in VASP, 2 runs (4 to 32 atoms): 66 to 850 s each on 16 vCPUs (AMD EPYC, Intel Xeon).", "r²SCAN levels of a strained layer, without and with spin–orbit coupling, in VASP, 2 runs (4 to 32 atoms): 36 to 291 s each on 16 vCPUs (AMD EPYC).", "r²SCAN relaxation of the superlattice in VASP (128 atoms): 1,006 s on 60 vCPUs (Intel Xeon)."]}